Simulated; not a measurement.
{"material": "Fm-3m Co(100) on Pm-3m LaCd(100)", "family": "joints between two conductors", "design": {"substrate": "LaCd", "film": "Co Fm-3m", "fit": 1}, "method": "One abrupt interface between two stoichiometric slabs in vacuum, at 0 K, with the film strained to the substrate. Indices are on the axes of each space group's standard setting. Each crystal was relaxed beforehand in r²SCAN+rVV10 in VASP. The learned potential PET-MAD ranked its faces and endings, and with D3 chose the arrangement, and but for magnetic metals and some other magnets set the film's thinning and inner displacements and each slab's far face, which DFT holds as they are. r²SCAN+rVV10 in our DFT code (PAW, 480 eV, dipole correction) relaxed up to 6 Å on each side of the interface, and the same atoms of each slab alone, for up to three pairs of endings. The values are those of the pair with the highest work of separation less the cost of its two cuts, which is the potential's less what the bare slabs gain in DFT.", "check_against_measurements": {"summary": "The works were compared with published values for 30 pairs. The 6 pairs of solid elements, whose values rest on estimated surface energies, were 0.27 J/m² off (root mean square), but the 24 of a metal on a carbide, nitride or boride, mostly measured as liquid drops and then raised by 28% (the median by which the solid metals' calculated surface energies exceed their liquids' measured surface tensions), were 1.3 J/m² too high on average, and their differences hardly beat predicting none (1.15 against 1.26 J/m²). The work functions of 41 faces, nearly all of elements, were 0.31 eV off, and 0.11 eV too low on average. Works between other compounds, and the distance, are unchecked. About a fifth of the library was added after this comparison: most of its magnets, ordered alloys and semimetals, every crystal of over 24 atoms, and those with Pr, Nd or a noble gas.", "properties": {"work of separation": {"bar": "missed, with an error in a change of 1.18 J/m², against a bar of 0.45 and 1.44 for predicting no change", "least_change_taken_as_resolved": "1.45 J/m²"}, "contact potential": {"bar": "missed, with an error in a change of 0.41 eV, against a bar of 0.30 and 0.82 for predicting no change", "least_change_taken_as_resolved": "0.45 eV"}}}, "warnings": ["Nothing tests how far the two crystals would react in time, or whether this interface could be grown. Other faces, endings or oxygen contents can give very different values."], "substrate": {"formula": "LaCd", "space_group": "Pm-3m", "lattice_lengths_A": [3.905, 3.905, 3.905], "face": "(100)", "cells_in_the_ending": 1, "outer_planes_before_relaxing": "La, Cd at 2.0 Å", "on_the_relaxed_bare_face": "each element's outermost atom lies at a depth of 0.0 Å for La and 1.7 Å for Cd", "bare_work_function_eV": 2.86}, "film": {"formula": "Co", "space_group": "Fm-3m", "lattice_lengths_A": [3.502, 3.502, 3.502], "face": "(100)", "cells_in_the_ending": 1, "outer_planes_before_relaxing": "Co, Co at 1.8 Å", "note": "The lattice lengths are the unstrained crystal's, and the bare levels the strained film's.", "bare_work_function_eV": 4.48}, "fit": "5 cells of Co(100) on 2 of LaCd(100), with [031] along [011], in 30.5 Å² and 47 atoms; the film is strained by −0.3% and −0.3% in the plane and +0.3% along its normal", "values": {"work_of_separation_J_per_m2": 2.75, "shortest_distance_across_A": 2.64, "contact_potential_eV": 1.61}, "standard_errors": {}, "definitions": {"work_of_separation_J_per_m2": "The energy to part the interface into two relaxed slabs, with the film still strained.", "shortest_distance_across_A": "The shortest distance between an atom of the substrate and one of the film.", "contact_potential_eV": "The film's work function less the substrate's, on the bare faces that join."}, "search": ["the learned potential PET-MAD, with D3's dispersion, relaxed 32 placings of 2 pairs of endings, and has a work of separation of 3.95 J/m² for this one", "LaCd ends, before relaxing and in one cell of its face, in La, Cd at 2.0 Å", "the potential has no spin, and was given Ni in place of Co", "in the search, ferromagnetic Co kept its bulk's structure throughout"], "other_endings": ["in the same DFT with LaCd ending in Cd, La at 2.0 Å, which ranks 0.37 J/m² behind: contact potential +0.56 eV and work of separation 2.37 J/m², with a bare work function of 3.92 eV for LaCd and Co–Cd nearest across (its joined cell's furthest atom, of Cd, moved 0.71 Å; less sure, for a slab that may have changed form)"], "bonding": "shortest distance across 2.64 Å (Co–La, the film's atom first); contacts within 1.17 times their covalent radii and 0.7 Å of both atoms' shortest: Co–La 13.1 per nm² at 2.64–2.66 Å", "structure": {"cell_A": [[3.905, 3.905, 0.0], [-3.905, 3.905, 0.0], [0.0, 0.0, 35.84]], "symbols": "Cd La Cd La Cd La Cd La Cd La Cd La Co Co Co Co Co Co Co Co Co Co Co Co Co Co Co Co Co Co Co Co Co Co Co Co Co Co Co Co Co Co Co Co Co Co Co", "substrate_atoms": 12, "positions_from_the_learned_potential_A": [[-1.95, 5.85, 6.75], [0.0, 7.8, 8.57], [-1.95, 5.86, 10.53], [-0.0, 0.01, 12.47], [-1.94, 5.86, 14.35], [-0.0, 0.01, 16.47], [1.96, 5.85, 6.75], [0.0, 3.9, 8.57], [-1.95, 1.95, 10.53], [0.0, 3.91, 12.47], [-1.96, 1.96, 14.31], [0.0, 3.92, 16.47], [2.75, 4.32, 29.09], [-0.38, 6.66, 27.33], [2.75, 4.32, 25.58], [-0.38, 6.66, 23.82], [2.75, 4.32, 22.07], [-0.38, 6.66, 20.31], [2.75, 4.32, 18.55], [-2.72, 3.54, 29.09], [-1.94, 1.98, 27.33], [-2.72, 3.54, 25.58], [-1.94, 1.98, 23.82], [-2.72, 3.54, 22.07], [-1.94, 1.98, 20.31], [-2.72, 3.54, 18.55], [1.96, 1.98, 29.09], [-1.16, 4.32, 27.33], [1.96, 1.98, 25.58], [-1.16, 4.32, 23.82], [1.96, 1.98, 22.07], [-1.16, 4.32, 20.31], [1.96, 1.98, 18.55], [0.4, 5.1, 29.09], [1.18, 3.54, 27.33], [0.4, 5.1, 25.58], [1.18, 3.54, 23.82], [0.4, 5.1, 22.07], [1.18, 3.54, 20.31], [0.4, 5.1, 18.55], [-0.38, 2.76, 29.09], [0.4, 1.19, 27.33], [-0.38, 2.76, 25.58], [0.4, 1.19, 23.82], [-0.38, 2.76, 22.07], [0.4, 1.19, 20.31], [-0.38, 2.76, 18.55]], "relaxed_positions_A": [[-1.95, 5.85, 6.75], [0.0, 7.8, 8.57], [-1.95, 5.86, 10.53], [0.0, 0.0, 12.46], [-1.95, 5.86, 14.31], [-0.0, 0.01, 16.33], [1.96, 5.85, 6.75], [0.0, 3.9, 8.57], [-1.95, 1.95, 10.53], [0.0, 3.91, 12.46], [-1.95, 1.96, 14.26], [-0.0, 3.91, 16.33], [2.75, 4.32, 29.11], [-0.38, 6.66, 27.36], [2.75, 4.32, 25.6], [-0.38, 6.66, 23.84], [2.75, 4.31, 22.09], [-0.4, 6.67, 20.33], [2.7, 4.36, 18.64], [-2.72, 3.54, 29.11], [-1.94, 1.98, 27.36], [-2.72, 3.54, 25.6], [-1.94, 1.98, 23.84], [-2.73, 3.55, 22.09], [-1.94, 1.98, 20.4], [-2.68, 3.51, 18.64], [1.97, 1.98, 29.11], [-1.16, 4.32, 27.36], [1.97, 1.98, 25.6], [-1.16, 4.32, 23.84], [1.97, 1.98, 22.09], [-1.15, 4.34, 20.34], [1.96, 1.98, 18.52], [0.4, 5.1, 29.11], [1.18, 3.54, 27.36], [0.4, 5.1, 25.6], [1.18, 3.54, 23.84], [0.4, 5.1, 22.09], [1.18, 3.52, 20.34], [0.44, 5.14, 18.64], [-0.38, 2.76, 29.11], [0.4, 1.2, 27.36], [-0.38, 2.76, 25.6], [0.4, 1.2, 23.84], [-0.37, 2.76, 22.09], [0.42, 1.19, 20.34], [-0.41, 2.72, 18.64]], "largest_force_eV_per_A": 0.058}, "run_times": ["structure search with the learned potential PET-MAD and D3 (47 atoms): 79 s on 16 vCPUs (AMD EPYC).", "r²SCAN+rVV10 relaxation of a slab in our DFT code, 2 runs (35 to 47 atoms): 103 to 413 s each on 16 vCPUs (AMD EPYC).", "r²SCAN+rVV10 single point of a slab in our DFT code, 2 runs (35 to 47 atoms): 13 to 255 s each on 16 vCPUs (AMD EPYC).", "r²SCAN+rVV10 relaxation of a slab in our DFT code, 3 runs (12 to 47 atoms): 50 to 3,599 s each on 16 vCPUs (AMD EPYC).", "r²SCAN+rVV10 single point of a slab in our DFT code, 3 runs (12 to 47 atoms): 30 to 1,588 s each on 16 vCPUs (AMD EPYC)."]}